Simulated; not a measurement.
{"formula": "Al2SiO4F2", "space_group": "Pnma", "property": "vacancy", "of": {"defect": "O vacancy", "site": ["O", "4c", 0.0317, 0.25, 0.296], "charge": 0}, "method": {"name": "r²SCAN supercell, relaxed in a fixed cell", "program": "dft", "known_error": "In 25 pure metals the vacancy's energy was 0.3 eV from the measured one on average and up to 1.1 eV off, and O's in twelve oxides 0.8 eV and up to 1.9; no alloy or metallic compound was checked, and of magnetic compounds only two oxides, whose O vacancies were 0.3 and 0.9 eV too high."}, "notes": ["It is in a supercell of 108 atoms that repeats every 9.6 Å.", "In the compound the chemical potential of O is at most its element's, and wherever it is lower, the vacancy costs less by as much.", "Only the neutral defect was calculated, though in a crystal with a gap a charged one may cost less.", "An element's sites are numbered in the order in which the structure lists them.", "The remaining notes are on the crystal's structure and ground state.", "The gap in r²SCAN is typically 20 to 30% too narrow, by our tests."], "values": {"formation_energy_with_its_atom_put_in_its_element_eV": 6.88, "the_same_with_no_atom_moved_eV": 7.2, "element_as": "O₂ molecules", "change_of_net_moment_muB": 0.0}, "structure": {"cell": {"a": 8.796, "b": 8.392, "c": 4.652}, "sites": [["Al", "8d", 0.1306, 0.0829, 0.0966], ["Si", "4c", 0.4402, 0.25, 0.8976], ["O", "4c", 0.0317, 0.25, 0.296], ["O", "4c", 0.2559, 0.25, 0.9578], ["O", "8d", 0.0108, 0.5922, 0.2107], ["F", "8d", 0.2476, 0.5569, 0.9023]], "relaxed_in": "r²SCAN", "starting_structure": "a measured one from the Crystallography Open Database"}, "ground_state": {"method": "r²SCAN", "program": "dft", "energy_above_hull_meV_per_atom": 0, "magnetic_order": "none"}, "notes_on_the_results": {"notes": ["Of the sites that DFT relaxed, the cheapest is O1.", "Relaxing moves the nearest atoms: 1 Si by 0.20 Å inwards; 2 Al by 0.02 Å outwards.", "The crystal's gap in r²SCAN is 6.93 eV, and the vacancy leaves 2.0 electrons in it, about 1.8 eV above the valence band.", "A learned potential (PET-OMat) gave DFT its first guesses, and found no other low minimum by pushing the atoms around this vacancy. Also relaxed: O3, 0.04 eV higher (its largest move is Si's 0.19 Å and its highest filled level lies about 1.7 eV above the valence band); O2, 0.08 eV higher (its largest move is Si's 0.17 Å and its highest filled level lies about 1.8 eV above the valence band)."]}, "run_times": {"this_property": ["The learned potential PET-OMat, relaxations of a supercell with a vacancy (107 atoms, 3 defect positions): 2.0 min on 16 vCPUs (AMD EPYC).", "r²SCAN relaxation in a fixed cell, 4 runs (8 k-points): from 29 s (107 atoms, 6 steps) to 36 s (108 atoms, 6 steps) on 16 vCPUs (Intel Xeon), summing to 2.2 min.", "r²SCAN single point, 12 runs (107 atoms): from 21 s to 83 s (both of those: 8 k-points, spin-polarised) on 16 vCPUs, summing to 9.8 min.", "r²SCAN single point, 2 runs (36 atoms): 8 s (24 k-points) and 13 s (54 k-points) on 4 vCPUs (AMD EPYC).", "Together these used 3.7 vCPU-hours.", "Its runs, timed or not, include those on the perfect crystal, but not any shared ones behind its element's energy."]}}